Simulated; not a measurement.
{"series": "Ions by the loss of Br from MClBr4, in the gas", "what_changes": "the central atom, M", "about": "These values are gathered from the members' own records, and the series may have further members that aren't given here. A pair of members is compared in the methods that have both. The methods disagree on it if two put it in opposite orders, each by more than any stated margin, and it's otherwise too close to tell if one is within that margin. Signs are counted likewise. A percentage is null where the mean size is within the margin. Agreement between methods doesn't show that they're right.", "quantities": [{"quantity": "the threshold at 0 K of dissociative attachment, with the electron on what is lost, in eV", "methods_and_checks": ["A threshold is the least energy that an electron has to bring for the parts at rest, with no barrier or resonance calculated, and a negative one means that the step gives out energy. Single points in PySCF, in a triple-zeta basis with diffuse functions (quadruple zeta for CCSD(T)), on ωB97X-D3(BJ) structures, with a shared spin–orbit shift and, unless the value is vertical, zero-point energy. A member may never have been made. Each ion has the lowest form that any start reached. Other isomers weren't searched for, and may lie lower. Thresholds of attachment aren't checked against measurements."], "members": [{"member": "e⁻ + TaClBr4 → TaClBr3 + Br⁻", "ωB97M-V": -0.58, "PBE0-D3(BJ)": -0.36, "r²SCAN-D4": -0.3, "B2GP-PLYP-D3(BJ)": -0.17, "CCSD(T)": -0.44}, {"member": "e⁻ + MoClBr4 → MoClBr3 + Br⁻", "ωB97M-V": -2.26, "PBE0-D3(BJ)": -2.0, "r²SCAN-D4": -1.9, "B2GP-PLYP-D3(BJ)": -1.71, "CCSD(T)": -2.01}, {"member": "e⁻ + WClBr4 → WClBr3 + Br⁻", "ωB97M-V": -1.39, "PBE0-D3(BJ)": -1.15, "r²SCAN-D4": -1.11, "B2GP-PLYP-D3(BJ)": -0.95, "CCSD(T)": -1.24}], "agreement": {"margin": 0.05, "all methods": {"on_each_member's_sign": {"agree": 3, "disagree": 0}, "on_each_pair's_order": {"agree": 3, "disagree": 0}}, "PBE0-D3(BJ) against ωB97M-V": {"on_each_member's_sign": {"agree": 3, "disagree": 0}, "on_each_pair's_order": {"agree": 3, "disagree": 0}, "mean_difference": 0.24, "mean_absolute_difference_as_percent_of_the_mean_size": 17.0, "mean_absolute_difference_in_changes_between_members_as_percent_of_their_mean_size": 2.4}, "r²SCAN-D4 against ωB97M-V": {"on_each_member's_sign": {"agree": 3, "disagree": 0}, "on_each_pair's_order": {"agree": 3, "disagree": 0}, "mean_difference": 0.307, "mean_absolute_difference_as_percent_of_the_mean_size": 21.7, "mean_absolute_difference_in_changes_between_members_as_percent_of_their_mean_size": 4.8}, "B2GP-PLYP-D3(BJ) against ωB97M-V": {"on_each_member's_sign": {"agree": 3, "disagree": 0}, "on_each_pair's_order": {"agree": 3, "disagree": 0}, "mean_difference": 0.467, "mean_absolute_difference_as_percent_of_the_mean_size": 33.1, "mean_absolute_difference_in_changes_between_members_as_percent_of_their_mean_size": 8.3}, "CCSD(T) against ωB97M-V": {"on_each_member's_sign": {"agree": 3, "disagree": 0}, "on_each_pair's_order": {"agree": 3, "disagree": 0}, "mean_difference": 0.18, "mean_absolute_difference_as_percent_of_the_mean_size": 12.8, "mean_absolute_difference_in_changes_between_members_as_percent_of_their_mean_size": 6.5}}}, {"quantity": "the threshold at 0 K of dissociative ionisation, in eV", "methods_and_checks": ["A threshold is the least energy that an electron has to bring for the parts at rest, with no barrier or resonance calculated, and a negative one means that the step gives out energy. Single points in PySCF, in a triple-zeta basis with diffuse functions (quadruple zeta for CCSD(T)), on ωB97X-D3(BJ) structures, with a shared spin–orbit shift and, unless the value is vertical, zero-point energy. A member may never have been made. Each ion has the lowest form that any start reached. Other isomers weren't searched for, and may lie lower. The check that follows covers only the members that are marked as within it. On 16 measured thresholds of dissociative ionisation (of halomethanes, three hydrides and three carbonyls), ωB97M-V is off by a mean of 0.25 eV (2.1%), which passes the limit of 3% that was set beforehand, as do its trends."], "members": [{"member": "e⁻ + TaClBr4 → TaClBr3⁺ + Br + 2 e⁻", "ωB97M-V": 9.76, "PBE0-D3(BJ)": 9.84, "r²SCAN-D4": 9.85, "B2GP-PLYP-D3(BJ)": 9.84, "CCSD(T)": 9.76}, {"member": "e⁻ + MoClBr4 → MoClBr3⁺ + Br + 2 e⁻", "ωB97M-V": 9.68, "PBE0-D3(BJ)": 9.75, "r²SCAN-D4": 9.73, "B2GP-PLYP-D3(BJ)": 9.73, "CCSD(T)": 9.73}, {"member": "e⁻ + WClBr4 → WClBr3⁺ + Br + 2 e⁻", "ωB97M-V": 9.89, "PBE0-D3(BJ)": 9.96, "r²SCAN-D4": 9.95, "B2GP-PLYP-D3(BJ)": 9.96, "CCSD(T)": 9.9}], "agreement": {"margin": 0.05, "all methods": {"on_each_member's_sign": {"agree": 3, "disagree": 0}, "on_each_pair's_order": {"agree": 2, "disagree": 0, "too_close_to_tell": 1}}, "PBE0-D3(BJ) against ωB97M-V": {"on_each_member's_sign": {"agree": 3, "disagree": 0}, "on_each_pair's_order": {"agree": 3, "disagree": 0}, "mean_difference": 0.0733, "mean_absolute_difference_as_percent_of_the_mean_size": 0.8, "mean_absolute_difference_in_changes_between_members_as_percent_of_their_mean_size": 4.8}, "r²SCAN-D4 against ωB97M-V": {"on_each_member's_sign": {"agree": 3, "disagree": 0}, "on_each_pair's_order": {"agree": 3, "disagree": 0}, "mean_difference": 0.0667, "mean_absolute_difference_as_percent_of_the_mean_size": 0.7, "mean_absolute_difference_in_changes_between_members_as_percent_of_their_mean_size": 19.0}, "B2GP-PLYP-D3(BJ) against ωB97M-V": {"on_each_member's_sign": {"agree": 3, "disagree": 0}, "on_each_pair's_order": {"agree": 3, "disagree": 0}, "mean_difference": 0.0667, "mean_absolute_difference_as_percent_of_the_mean_size": 0.7, "mean_absolute_difference_in_changes_between_members_as_percent_of_their_mean_size": 14.3}, "CCSD(T) against ωB97M-V": {"on_each_member's_sign": {"agree": 3, "disagree": 0}, "on_each_pair's_order": {"agree": 2, "disagree": 0, "too_close_to_tell": 1}, "mean_difference": 0.02, "mean_absolute_difference_as_percent_of_the_mean_size": 0.2, "mean_absolute_difference_in_changes_between_members_as_percent_of_their_mean_size": 23.8}}}, {"quantity": "the threshold at 0 K of dissociative attachment, with the electron on what remains, in eV", "methods_and_checks": ["A threshold is the least energy that an electron has to bring for the parts at rest, with no barrier or resonance calculated, and a negative one means that the step gives out energy. Single points in PySCF, in a triple-zeta basis with diffuse functions (quadruple zeta for CCSD(T)), on ωB97X-D3(BJ) structures, with a shared spin–orbit shift and, unless the value is vertical, zero-point energy. A member may never have been made. Each ion has the lowest form that any start reached. Other isomers weren't searched for, and may lie lower. Thresholds of attachment aren't checked against measurements."], "members": [{"member": "e⁻ + TaClBr4 → TaClBr3⁻ + Br", "ωB97M-V": 0.5, "PBE0-D3(BJ)": 0.91, "r²SCAN-D4": 1.12, "B2GP-PLYP-D3(BJ)": 1.14, "CCSD(T)": 0.78}, {"member": "e⁻ + MoClBr4 → MoClBr3⁻ + Br", "note": "ωB97M-V is 0.42 eV from CCSD(T) for this value, so the main value is unsure. CCSD(T) is unsure, since its triples move it by 0.90 eV for this value.", "ωB97M-V": -2.06, "PBE0-D3(BJ)": -1.52, "r²SCAN-D4": -1.18, "B2GP-PLYP-D3(BJ)": -1.14, "CCSD(T)": -1.64}, {"member": "e⁻ + WClBr4 → WClBr3⁻ + Br", "note": "CCSD(T) is unsure, since its triples move it by 0.65 eV for this value.", "ωB97M-V": -0.59, "PBE0-D3(BJ)": -0.12, "r²SCAN-D4": 0.16, "B2GP-PLYP-D3(BJ)": 0.12, "CCSD(T)": -0.34}], "agreement": {"margin": 0.05, "all methods": {"on_each_member's_sign": {"agree": 2, "disagree": 1}, "on_each_pair's_order": {"agree": 3, "disagree": 0}}, "PBE0-D3(BJ) against ωB97M-V": {"on_each_member's_sign": {"agree": 3, "disagree": 0}, "on_each_pair's_order": {"agree": 3, "disagree": 0}, "mean_difference": 0.473, "mean_absolute_difference_as_percent_of_the_mean_size": 45.1, "mean_absolute_difference_in_changes_between_members_as_percent_of_their_mean_size": 5.1}, "r²SCAN-D4 against ωB97M-V": {"on_each_member's_sign": {"agree": 2, "disagree": 1}, "on_each_pair's_order": {"agree": 3, "disagree": 0}, "mean_difference": 0.75, "mean_absolute_difference_as_percent_of_the_mean_size": 71.4, "mean_absolute_difference_in_changes_between_members_as_percent_of_their_mean_size": 10.2}, "B2GP-PLYP-D3(BJ) against ωB97M-V": {"on_each_member's_sign": {"agree": 2, "disagree": 1}, "on_each_pair's_order": {"agree": 3, "disagree": 0}, "mean_difference": 0.757, "mean_absolute_difference_as_percent_of_the_mean_size": 72.1, "mean_absolute_difference_in_changes_between_members_as_percent_of_their_mean_size": 10.9}, "CCSD(T) against ωB97M-V": {"on_each_member's_sign": {"agree": 3, "disagree": 0}, "on_each_pair's_order": {"agree": 3, "disagree": 0}, "mean_difference": 0.317, "mean_absolute_difference_as_percent_of_the_mean_size": 30.2, "mean_absolute_difference_in_changes_between_members_as_percent_of_their_mean_size": 6.6}}}]}